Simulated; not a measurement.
{"formula": "Sc2TaNbC4", "space_group": "P2/m", "property": "band gap", "method": {"name": "HSE06, without phonons or spin–orbit coupling, but for the values that name the coupling", "program": "dft", "known_error": "In our tests HSE06 closed several narrow gaps, of up to 0.3 eV, and an optical one of 0.75 eV. A zero can also be false where the real crystal has a lower symmetry."}, "values": {"band_gap_eV": 0.0, "band_gap_with_spin_orbit_eV": 0.0}, "structure": {"cell": {"a": 5.539, "b": 3.198, "c": 5.613, "beta": 109.24}, "sites": [["Sc", "1a", 0, 0, 0], ["Sc", "1e", 0.5, 0.5, 0], ["Ta", "1f", 0, 0.5, 0.5], ["Nb", "1g", 0.5, 0, 0.5], ["C", "2m", 0.2436, 0, 0.7343], ["C", "2n", 0.2538, 0.5, 0.2649]], "relaxed_in": "r²SCAN", "starting_structure": "a calculated one from the Alexandria database"}, "ground_state": {"method": "r²SCAN", "program": "dft", "energy_above_hull_meV_per_atom": 1, "band_gap_eV": 0.0, "band_gap_with_spin_orbit_eV": 0.0, "magnetic_order": "none"}, "notes_on_the_results": {"notes": ["When HSE06 is made self-consistent with spin–orbit coupling, there is still no gap."]}, "run_times": {"this_property": ["HSE06 single point with band energies (8 atoms, 150 k-points, bands at 7 k-points): 15 s on 16 vCPUs (AMD EPYC).", "r²SCAN+SOC single point with band energies (8 atoms, 294 k-points, with a search for the band edges over many further k-points): 17 s on 16 vCPUs (AMD EPYC).", "HSE06+SOC single point with band energies (8 atoms, 150 k-points, bands at 2 k-points): 87 s on 16 vCPUs (AMD EPYC).", "Together these used 32 vCPU-minutes."]}}